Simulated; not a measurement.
{"formula": "Cu2HgSiSe4", "space_group": "I-42m", "property": "refractive index and optical absorption", "method": {"name": "r²SCAN by independent particles, moved to HSE06's gap, without excitons, local fields, phonons or spin–orbit coupling", "program": "dft", "known_error": "In our tests on 54 crystals with direct gaps over 1.2 eV, it missed the refractive index measured below the gap by 3% on average, while Abbe numbers were about a quarter too high, and absorption near the edge was often only half the measured."}, "notes": ["The onsets share the error of HSE06's gap. In our tests on 80 compounds of Cu or Ag, HSE06 missed the measured gap by 0.35 eV on average, and was usually too narrow.", "The remaining notes are on the crystal's structure and ground state.", "The ground state's two gaps alone don't show whether spin–orbit coupling has inverted the bands.", "r²SCAN puts Cu's and Ag's filled d levels too high, so such a compound's gap is typically 0.6 to 1.1 eV too narrow, and can close."], "caution": "Some of these results are doubtful; see the notes after them.", "values": {"refractive_index_at_long_wavelengths": 3.07, "electronic_permittivity": 9.45, "refractive_index_at_589_nm": 3.29, "refractive_index_at_589_nm_by_polarisation": {"across c": 3.31, "along c": 3.25}, "birefringence_at_long_wavelengths": 0.048, "birefringence_at_589_nm": 0.063, "abbe_number": null, "onset_of_direct_absorption_at_1_per_μm_eV": 0.95, "onset_above_band_gap_eV": 0.03, "onset_of_direct_absorption_at_10_per_μm_eV": 1.93, "direct_absorption_at_589_nm_per_μm": 12, "efficiency_of_an_ideal_solar_cell_0.5_μm_thick_by_direct_absorption_percent": 29.7}, "structure": {"cell": {"a": 5.754, "c": 10.881}, "sites": [["Cu", "4d", 0, 0.5, 0.25], ["Hg", "2a", 0, 0, 0], ["Si", "2b", 0, 0, 0.5], ["Se", "8i", 0.2211, 0.2211, 0.3674]], "relaxed_in": "r²SCAN", "starting_structure": "a calculated one from the Alexandria database"}, "ground_state": {"method": "r²SCAN", "program": "dft", "energy_above_hull_meV_per_atom": 0, "magnetic_order": "none"}, "notes_on_the_results": {"notes": ["Every transition is moved up by 0.70 eV, which makes the least direct gap 0.93 eV, as in HSE06. That is also its band gap.", "The transition across r²SCAN's least direct gap, at Γ, is allowed: its Kane energy 2|p|²/m is 4.1 eV, as a mean over polarisations (3.9 across c and 4.5 along c). That is summed over the 3 transitions within about 0.03 eV of the lowest.", "The polarisations' onsets lie close together: their spread, from where one reaches 1 per μm to where all do, is 0.03 eV.", "Up to 8 eV, the mean ε₂, smoothed, has peaks of 6.5 at 2.5 eV, 11 at 4.8 eV and 7.5 at 7.0 eV.", "Light of 589 nm lies above the direct gap, so the index there is the real part of a complex one, which we haven't tested and which can change fast with the wavelength. The mean index doesn't rise from 656 nm to 486, where it is 3.27 and 3.14, so it has no Abbe number.", "Sunlight (AM1.5G) offers 51.8 mA/cm² above the band gap of 0.93 eV, of which a film 500 nm thick on a mirror, with no reflection at its front, absorbs 50.3. With only the radiative loss of a perfect absorber with that gap, a film's efficiency would be 29.7%. That is as uncertain as the absorption near the edge.", "The shift exceeds the gap that it corrects, so the strength of the absorption near the edge is uncertain.", "Spin–orbit coupling, which is left out, narrows the least direct gap by 0.06 eV, and may move the onsets by as much."]}, "run_times": {"this_property": ["HSE06 single point with band energies, 2 runs (8 atoms, 75 k-points): 25 s (bands at 1 k-point) and 31 s (bands at 3 k-points) on 16 vCPUs (AMD EPYC).", "HSE06 single point (8 atoms, 75 k-points): 19 s on 16 vCPUs (AMD EPYC).", "r²SCAN single point with independent-particle optics, 2 runs (8 atoms, 200 k-points): 12 s (1 k-point for the optics, 11 empty bands) and 2.9 min (35 empty bands) on 4 vCPUs (AMD EPYC).", "Together these used 32 vCPU-minutes."]}}